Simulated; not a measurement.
{"title": "Ordered monolayers of R–COOH (R = octadecyl) on bare monoclinic WO₃(001)", "method": "Plane-wave PAW DFT in VASP 6.6.1, at 0 K with no vibrations. rev-vdW-DF2 relaxed the structures, and r²SCAN+rVV10, optB88-vdW and BEEF-vdW are single points on those. The three vdW-DFs use VASP's recommended PAW datasets at 500 eV, and r²SCAN+rVV10 harder ones at 600 eV. The single points have real-space projectors, a dipole correction and on a metal a finer mesh of k-points than the relaxations. Smearing is Gaussian, of 0.15 eV on a metal and otherwise 0.03, and energies are extrapolated to none. At each density, rigid molecules with extended chains were packed from random starts, the learned potential PET-MAD-S with D3 relaxed and varied the best of those, and DFT relaxed the lowest few. The free molecule is the lowest of up to four conformers, with its chain extended. A second search on the potential began from the lowest arrangements of the heads and their protons that it had found with ethyl tails.", "known_errors": "This kind of calculation missed our marks against measured monolayers, each of which was compared at its measured density, or else at the one with the lowest energy per molecule. For 33 layers the change of work function was off by 0.5 to 0.6 eV (69 to 87%, by the functional), mostly too negative, which is about as poor as guessing one value. Only 8 of those were measured from a clean face, and there rev-vdW-DF2 was off by 0.4 eV (56%). The tilts of 22 were off by 23° (109%), mostly too large. The thicknesses of 13 were off by 18%, and the densities of 18 by 19%, both mostly too small. The energies are unchecked. A second, harder search of 55 random layers found a packing over 0.1 eV lower for 3 of them, by up to 0.3 eV (16%). It moved their changes of work function, which depend strongly on the packing, by about 0.14 eV (12%) on average, and by up to 1.6 eV. Finer k-points moved 16 layers' energies by at most 0.02 eV (0.3% on average). The layer is a perfect crystal with at most three molecules in its cell, on a flat face. So small a cell can space the heads unevenly, which overstates a layer's crowding. A real layer has disordered chains, domains and pinholes, and may rebuild the face, as thiolates do on Cu, Ag and Au by binding adatoms. The search started from the stated form of the head, with acidic protons free to move, so another form may be lower. No barrier to forming the layer, or to its falling apart, was calculated. The energies leave out the entropy that a gas loses on binding, and any solvent, so they don't by themselves say which density forms. ", "face": {"name": "bare monoclinic WO₃(001)", "made": "The slab was cut from the bulk crystal, with 4 layers of octahedra, of which the lowest 2 are held. Half of the outer W keep their upright O. Its back is bare and relaxed. It keeps the lattice constants of r²SCAN+rVV10, and was relaxed again in each layer's own cell.", "caveat": "The crystal's relaxed lattice is up to 2.5% from the measured one (Acta Cryst. B 25, 1420), and the slab's W planes lie 3 to 4% further apart than in that relaxed crystal."}, "molecule": {"formula": "C₁₉H₃₈O₂", "smiles": "OC(=O)CCCCCCCCCCCCCCCCCC", "R": "octadecyl"}, "equation": "R–COOH → RCOO* + H*", "notation": "* marks what is on the face, and a negative energy is downhill from the clean face and the gas. The H* is on one of the face's anions. A tilt is from the face's normal, and the thickness runs from the clean face's highest atom to each molecule's highest, both other than H, and is averaged over the cell's molecules. The change of work function is that of the vacuum level over the face, against that under the slab. It leaves out band bending.", "layers": [{"molecules_per_nm²": 3.69, "area_per_molecule_Å²": 27.1, "molecules_in_the_cell": 2, "k_points": "2×2", "energy_of_the_equation_per_molecule_eV": {"rev-vdW-DF2": -2.76, "r²SCAN+rVV10": -2.85, "optB88-vdW": -3.5, "BEEF-vdW": -2.1}, "energy_per_area_in_rev-vdW-DF2_eV_per_nm²": -10.2, "change_of_work_function_eV": {"rev-vdW-DF2": -1.91, "r²SCAN+rVV10": -1.95, "optB88-vdW": -1.92, "BEEF-vdW": -1.9}, "tilt_of_each_tail_degrees": [49, 49], "thickness_Å": 16.0, "gauche_bonds_within_the_cell's_tails": 0, "each_molecule's_bonds_to_the_face_Å": ["O–W 2.22", "O–W 2.24"], "packings_relaxed_with_the_potential": 479, "DFT's_other_packings_above_it_eV_per_molecule": [0.0, 0.27], "doubts": ["Some of these results are doubtful; see the notes after them."], "notes_on_the_results": {"doubts": ["Protons moved as it relaxed. In each cell the molecules have given none to the face, where by the equation they give 2. The values are of the relaxed structure."]}}, {"molecules_per_nm²": 1.84, "area_per_molecule_Å²": 54.2, "molecules_in_the_cell": 1, "k_points": "2×2", "energy_of_the_equation_per_molecule_eV": {"rev-vdW-DF2": -2.63, "r²SCAN+rVV10": -2.74, "optB88-vdW": -3.34, "BEEF-vdW": -2.01}, "energy_per_area_in_rev-vdW-DF2_eV_per_nm²": -4.9, "change_of_work_function_eV": {"rev-vdW-DF2": -1.29, "r²SCAN+rVV10": -1.31, "optB88-vdW": -1.29, "BEEF-vdW": -1.28}, "tilt_of_each_tail_degrees": [71], "thickness_Å": 8.3, "gauche_bonds_within_the_cell's_tails": 0, "each_molecule's_bonds_to_the_face_Å": ["O–W 2.18"], "packings_relaxed_with_the_potential": 240, "DFT's_other_packings_above_it_eV_per_molecule": [0.0, 0.15], "doubts": ["Some of these results are doubtful; see the notes after them."], "notes_on_the_results": {"doubts": ["Protons moved as it relaxed. In each cell the molecules have given none to the face, where by the equation they give 1. The values are of the relaxed structure."]}}], "between_the_densities": {"molecules_per_nm²_with_the_lowest_energy_per_molecule": {"rev-vdW-DF2": 3.69, "r²SCAN+rVV10": 3.69, "optB88-vdW": 3.69, "BEEF-vdW": 3.69}, "one_density_is_within_0.05_eV_of_the_lowest_in_every_method": true, "energy_of_each_added_molecule_eV": {"from 1.84 to 3.69 per nm²": {"rev-vdW-DF2": -2.9, "r²SCAN+rVV10": -3.0, "optB88-vdW": -3.7, "BEEF-vdW": -2.2}}, "note": "An added molecule's energy is a small difference between two layers, which magnifies their errors several times."}, "structure_of_one_layer": {"molecules_per_nm²": 3.69, "cell_Å": [[5.187, 5.208, 0.0], [-5.229, 5.208, 0.0], [0.0, 0.0, 60.0]], "atoms_Å": ["O -0.80 6.32 1.00 held", "O -1.10 1.44 1.01 held", "O 2.88 4.85 2.70 held", "O -2.56 7.49 2.78 held", "O -4.86 5.13 2.78 held", "W 4.05 6.33 2.66 held", "W -1.08 6.26 2.66 held", "O -2.29 4.81 2.75 held", "O 0.05 7.77 3.19 held", "W -3.74 3.76 3.41 held", "W 1.56 3.66 3.41 held", "O 0.37 5.11 3.17 held", "O 2.63 7.51 3.17 held", "O 0.11 2.53 3.24 held", "O 4.07 5.95 4.96 held", "O -1.42 6.23 4.98 held", "O 1.92 3.69 5.10 held", "O -3.69 4.07 5.10 held", "O 0.40 7.39 6.67 held", "O -2.21 2.54 6.73 held", "O 0.05 4.71 6.72 held", "W -1.01 6.20 6.66 held", "W -1.07 1.10 6.66 held", "O 0.46 2.13 6.73 held", "O 2.63 5.15 7.22 held", "W 1.60 3.62 7.29 held", "W -3.71 3.69 7.29 held", "O -0.02 9.96 7.22 held", "O -2.19 7.70 7.23 held", "O -2.53 5.11 7.28 held", "O -0.68 6.24 8.86 held", "O -0.98 1.37 8.87 held", "O 1.50 8.46 9.00", "O 1.20 3.58 9.01", "O 3.12 4.64 10.55", "O -2.56 7.25 10.64", "O -4.63 5.13 10.66", "W 4.21 6.15 10.59", "W -1.03 6.18 10.59", "O -2.03 4.60 10.63", "O 0.02 7.74 11.13", "W 1.59 8.76 11.16", "W 1.58 3.59 11.16", "O 0.55 5.15 11.11", "O 2.66 7.22 11.10", "O 0.08 2.49 11.21", "O 4.18 5.79 12.76", "O -1.32 6.11 12.78", "O 2.01 3.57 12.88", "O -3.50 3.88 12.90", "O 0.61 7.18 14.46", "O -1.96 2.43 14.64", "O 0.12 4.52 14.56", "W -0.90 6.09 14.50", "W 4.29 6.05 14.51", "O 0.66 1.92 14.53", "O 2.71 5.06 15.03", "W 1.69 3.47 15.08", "W 1.70 8.70 15.07", "O 0.09 9.73 14.96", "O -1.97 7.62 15.04", "O -2.45 5.04 15.10", "O 1.62 8.36 16.80", "O 1.33 3.40 16.80", "O 4.44 6.34 16.70", "C 4.05 6.77 17.80", "O 4.72 7.71 18.43", "C 2.86 6.22 18.52", "C 3.25 5.24 19.65", "C 1.98 4.64 20.27", "C 2.26 3.65 21.40", "C 0.99 3.00 21.93", "C 1.24 2.02 23.07", "C -0.03 1.33 23.58", "C 0.23 0.35 24.73", "C -1.03 -0.34 25.23", "C -0.76 -1.32 26.38", "C -2.03 -2.01 26.90", "C -1.76 -2.98 28.05", "C -3.03 -3.66 28.56", "C -2.78 -4.63 29.72", "C -4.06 -5.30 30.22", "C -3.84 -6.27 31.38", "C -5.13 -6.92 31.88", "C -4.91 -7.91 33.02", "H 2.22 5.71 17.79", "H 2.30 7.06 18.96", "H 3.84 5.78 20.42", "H 3.88 4.44 19.25", "H 1.41 4.14 19.47", "H 1.33 5.46 20.65", "H 2.96 2.87 21.04", "H 2.78 4.17 22.23", "H 0.47 2.48 21.10", "H 0.28 3.78 22.27", "H 1.72 2.55 23.92", "H 1.97 1.25 22.75", "H -0.76 2.09 23.90", "H -0.51 0.79 22.74", "H 0.97 -0.41 24.40", "H 0.71 0.90 25.57", "H -1.77 0.42 25.56", "H -1.51 -0.89 24.40", "H -0.28 -0.77 27.22", "H -0.03 -2.08 26.05", "H -2.76 -1.24 27.22", "H -2.51 -2.55 26.06", "H -1.27 -2.44 28.88", "H -1.04 -3.75 27.72", "H -3.75 -2.89 28.89", "H -3.52 -4.20 27.73", "H -2.29 -4.09 30.55", "H -2.06 -5.41 29.39", "H -4.78 -4.52 30.53", "H -4.54 -5.84 29.38", "H -3.13 -7.07 31.06", "H -3.34 -5.75 32.22", "H -5.83 -6.12 32.20", "H -5.63 -7.43 31.03", "H -5.86 -8.37 33.34", "H -4.46 -7.41 33.89", "H -4.23 -8.72 32.71", "O -0.35 7.68 18.27", "C -0.98 6.68 17.70", "O -0.49 6.09 16.70", "C -2.25 6.24 18.36", "C -1.94 5.35 19.58", "C -3.21 4.75 20.17", "C -2.94 3.78 21.31", "C -4.20 3.09 21.83", "C -3.92 2.11 22.98", "C -5.18 1.40 23.48", "C -4.91 0.43 24.62", "C -6.17 -0.27 25.13", "C -5.91 -1.24 26.28", "C -7.17 -1.94 26.79", "C -6.91 -2.91 27.95", "C -8.18 -3.59 28.46", "C -7.94 -4.56 29.62", "C -9.22 -5.23 30.11", "C -9.01 -6.19 31.28", "C -10.30 -6.84 31.76", "C -10.10 -7.79 32.94", "H -2.85 5.68 17.63", "H -2.81 7.14 18.68", "H -1.41 5.95 20.35", "H -1.26 4.54 19.27", "H -3.76 4.22 19.36", "H -3.89 5.56 20.52", "H -2.21 3.01 20.98", "H -2.44 4.31 22.15", "H -4.69 2.55 21.00", "H -4.92 3.85 22.17", "H -3.45 2.65 23.82", "H -3.18 1.36 22.65", "H -5.93 2.15 23.80", "H -5.65 0.85 22.63", "H -4.17 -0.33 24.30", "H -4.44 0.98 25.46", "H -6.91 0.48 25.45", "H -6.65 -0.82 24.29", "H -5.43 -0.69 27.12", "H -5.17 -2.00 25.96", "H -7.91 -1.17 27.11", "H -7.65 -2.49 25.96", "H -6.43 -2.36 28.78", "H -6.18 -3.67 27.63", "H -8.91 -2.82 28.77", "H -8.66 -4.14 27.62", "H -7.47 -4.01 30.46", "H -7.20 -5.33 29.31", "H -9.95 -4.46 30.39", "H -9.68 -5.78 29.26", "H -8.29 -6.98 30.99", "H -8.53 -5.65 32.12", "H -11.03 -6.05 32.04", "H -10.77 -7.39 30.92", "H -11.05 -8.26 33.25", "H -9.69 -7.25 33.81", "H -9.39 -8.59 32.69", "H 0.48 7.93 17.71", "H 0.28 2.85 17.81"]}, "run_times": ["rev-vdW-DF2 relaxation of a molecule in VASP, with the learned potential PET-MAD-S choosing the steps, 2 runs (59 atoms): 527 to 528 s each on 32 vCPUs (AMD EPYC).", "single points of a molecule in VASP, in rev-vdW-DF2, optB88-vdW, BEEF-vdW (59 atoms): 360 s on 32 vCPUs (Intel Xeon).", "single points of a molecule in VASP, in r²SCAN+rVV10 (59 atoms): 431 s on 32 vCPUs (AMD EPYC).", "search over packings with the learned potential PET-MAD-S and D3, 6 runs (86 to 182 atoms): 781 to 3,656 s each on 32 vCPUs (AMD EPYC, Intel Xeon).", "rev-vdW-DF2 relaxation in VASP, with the learned potential PET-MAD-S choosing the steps, 9 runs (64 to 182 atoms): 1,690 to 7,977 s each on 32 vCPUs (AMD EPYC, Intel Xeon).", "single points in VASP, in rev-vdW-DF2, optB88-vdW, BEEF-vdW, 3 runs (64 to 182 atoms): 644 to 1,066 s each on 32 vCPUs (AMD EPYC, Intel Xeon).", "single points in VASP, in r²SCAN+rVV10, 3 runs (64 to 182 atoms): 1,117 to 1,848 s each on 32 vCPUs (AMD EPYC, Intel Xeon).", "single points in VASP, in rev-vdW-DF2, with spin, 2 runs (123 to 182 atoms): 737 to 812 s each on 32 vCPUs (AMD EPYC).", "search over packings with the learned potential PET-MAD-S and D3, 6 runs (75 to 123 atoms): 401 to 939 s each on 16 vCPUs (AMD EPYC, Intel Xeon)."]}